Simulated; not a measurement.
{"formula": "CoTi4Te8", "space_group": "C2/m", "property": "electric field gradients and quadrupole couplings", "method": {"name": "r²SCAN+rVV10", "program": "dft", "known_error": "In our tests on 74 crystals, none a known magnet or with a U, 83 quadrupole couplings lay typically 10% from the measured ones, but small ones can be far off, and in four salts with nearly degenerate d orbitals Fe's Mössbauer splittings were mostly 1.6 to 3 times too large."}, "notes": ["The gradients are for atoms at rest. Vzz is the tensor's principal value of largest size. A coupling is the size of eQVzz/h, for the isotope's tabulated quadrupole moment Q (Stone, IAEA, INDC(NDS)-0833, 2021). A site's number counts its element's sites in the structure's order.", "Spin–orbit coupling is left out, which can move the gradients at and beside Te. In our tests it moved some heavy elements' by next to nothing, and Bi's in Bi₂Se₃ by over half.", "The gradients are those of the magnetic state, whose order, uneven filling of the orbitals or slight distortion can give a site a gradient or an asymmetry that the structure's symmetry forbids. Where it makes a site's atoms differ, the largest is given. An NQR line leaves out the hyperfine field of that order, which would split it.", "The remaining notes are on the crystal's structure and ground state.", "r²SCAN+rVV10 can give a metal moments that are too large, or that the real one lacks, and can choose the wrong order.", "r²SCAN puts the magnetic metals Cr, Fe and Co too low in energy beside many of their compounds, so this crystal's energy above the hull may be too high."], "values": {"sites": {"Co": {"Vzz_1e21_V_per_m2": 1.03, "asymmetry": 0.35, "Vzz_axis": "along a", "isotope": "59Co", "quadrupole_coupling_size_MHz": 10.4, "highest_NQR_line_MHz": 2.21}, "Ti1": {"Vzz_1e21_V_per_m2": -2.53, "asymmetry": 0.25, "isotope": "49Ti", "quadrupole_coupling_size_MHz": 15.1, "highest_NQR_line_MHz": 3.21}, "Ti2": {"Vzz_1e21_V_per_m2": -2.73, "asymmetry": 0.16, "isotope": "49Ti", "quadrupole_coupling_size_MHz": 16.3, "highest_NQR_line_MHz": 3.48}, "Te1": {"Vzz_1e21_V_per_m2": 8.06, "asymmetry": 0.28}, "Te2": {"Vzz_1e21_V_per_m2": -4.55, "asymmetry": 0.5}, "Te3": {"Vzz_1e21_V_per_m2": 8.03, "asymmetry": 0.44}}}, "structure": {"cell": {"a": 12.72, "b": 7.652, "c": 9.163, "beta": 133.76}, "sites": [["Co", "2a", 0, 0, 0], ["Ti", "4h", 0, 0.2633, 0.5], ["Ti", "4i", 0.2515, 0, 0.0085], ["Te", "4i", 0.0447, 0, 0.3352], ["Te", "4i", 0.4495, 0, 0.6689], ["Te", "8j", 0.2023, 0.2531, 0.169]], "relaxed_in": "r²SCAN+rVV10", "starting_structure": "a guess, made by putting other elements into another crystal's structure, and relaxing or resizing it with learned potentials"}, "ground_state": {"method": "r²SCAN+rVV10", "program": "dft", "energy_above_hull_meV_per_atom": 28, "magnetic_order": "ferromagnetic"}, "notes_on_the_results": {"notes": ["By Löwdin's projections, Co's d orbitals hold 7.85 electrons, and dxy + dx²−y² − (dxz + dyz)/2 − dz² is +0.05, with z along the axis of Vzz. These counts move charge from anions to cations, so they compare only between sites with like neighbours, and to about 0.03 electron. A positive imbalance makes Vzz more positive, but uneven p orbitals, which aren't counted, often outweigh it.", "At Ti1, Ti2, Te1, Te2 and Te3, a coarser mesh of k-points may change the gradient by up to a quarter, or by 0.04 × 10²¹ V/m² where it is small."]}, "run_times": {"this_property": ["r²SCAN+rVV10 single point with electric field gradients, 2 runs (13 atoms, spin-polarised): 1.7 min (294 k-points) and 3.3 min (648 k-points) on 16 vCPUs (AMD EPYC).", "r²SCAN+rVV10 single point (13 atoms, 336 k-points, spin-polarised): 2.3 min on 16 vCPUs (AMD EPYC).", "Together these used 1.9 vCPU-hours."]}}